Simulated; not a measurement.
{"formula": "KFeZrSe3", "space_group": "P2_1/m", "property": "Bader charges", "method": {"name": "r²SCAN+rVV10, with Bader's analysis of the density", "program": "our DFT code", "known_error": "In our tests on over 100 crystals, our DFT code's and VASP's mean charges of an element differed by 0.01 e in the median, and by about 0.3 e at most, in perchlorates, where our DFT code's match a calculation with all the electrons."}, "notes": ["Sites are numbered by element in the order of the structure's list, and are given only where an element's atoms differ by 0.05 e or more.", "A Bader charge is not an oxidation state: in a salt it's usually smaller, and in an alloy it also counts how the atoms share the space.", "Our own script averages the atoms' charges, and gives any maximum of the density on a bond between two like atoms of a non-metal or metalloid to those atoms.", "The remaining notes are on the crystal's structure and ground state.", "r²SCAN's large moments can open a gap in a chalcogenide or pnictide of Fe, Co or Ni that is really a metal, as FeSe is, though a real gap may also be over twice as wide.", "r²SCAN+rVV10 can choose the wrong magnetic order, or give one to a crystal that really has none."], "values": {"mean_charges_e": {"K": 0.82, "Fe": 0.58, "Zr": 1.91, "Se": -1.1}, "charges_of_unlike_sites_e": {"Se1": -1.09, "Se2": -1.18, "Se3": -1.03}, "mean_basin_volumes_Å3": {"K": 20.9, "Fe": 13.4, "Zr": 13.7, "Se": 32.8}}, "structure": {"cell": {"a": 8.693, "b": 3.871, "c": 9.543, "beta": 112.06}, "sites": [["K", "2e", 0.2293, 0.25, 0.2502], ["Fe", "2e", 0.0947, 0.25, 0.6136], ["Zr", "2e", 0.6946, 0.25, 0.1609], ["Se", "2e", 0.1046, 0.25, 0.8706], ["Se", "2e", 0.5321, 0.25, 0.8488], ["Se", "2e", 0.7868, 0.25, 0.4691]], "relaxed_in": "r²SCAN+rVV10", "starting_structure": "a calculated one from the Alexandria database"}, "ground_state": {"method": "r²SCAN+rVV10", "program": "our DFT code", "energy_above_hull_meV_per_atom": 0, "magnetic_order": "antiferromagnetic"}, "run_times": {"this_property": ["Our DFT code, r²SCAN+rVV10 single point with Bader charges (24 atoms, 80 k-points, spin-polarised): 85 s on 16 vCPUs (Intel Xeon)."]}}